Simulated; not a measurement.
{"formula": "Sr4Hf3SnO12", "space_group": "P-1", "property": "refractive index and optical absorption", "method": {"name": "r²SCAN by independent particles, moved to HSE06's gap, without excitons, local fields, phonons or spin–orbit coupling", "program": "dft", "known_error": "In our tests on 54 crystals with direct gaps over 1.2 eV, it missed the refractive index measured below the gap by 3% on average, while Abbe numbers were about a quarter too high, and absorption near the edge was often only half the measured."}, "notes": ["The remaining notes are on the crystal's structure and ground state.", "The gap in r²SCAN is typically 20 to 30% too narrow, by our tests."], "values": {"refractive_index_at_long_wavelengths": 1.94, "electronic_permittivity": 3.76, "refractive_index_at_589_nm": 1.97, "birefringence_at_long_wavelengths": 0.009, "birefringence_at_589_nm": 0.01, "abbe_number": 45, "onset_of_direct_absorption_at_1_per_μm_eV": 6.11, "onset_above_band_gap_eV": 0.18, "onset_of_direct_absorption_at_10_per_μm_eV": 6.56, "direct_absorption_at_589_nm_per_μm": 0, "efficiency_of_an_ideal_solar_cell_0.5_μm_thick_by_direct_absorption_percent": 0.0}, "structure": {"cell": {"a": 5.757, "b": 5.779, "c": 8.146, "alpha": 90.03, "beta": 90.02, "gamma": 90.03}, "sites": [["Sr", "2i", 0.0061, 0.5249, 0.2511], ["Sr", "2i", 0.4955, 0.0256, 0.2514], ["Hf", "1a", 0, 0, 0], ["Hf", "1b", 0, 0, 0.5], ["Hf", "1e", 0.5, 0.5, 0], ["Sn", "1h", 0.5, 0.5, 0.5], ["O", "2i", 0.0668, 0.0145, 0.7498], ["O", "2i", 0.215, 0.285, 0.035], ["O", "2i", 0.2227, 0.2787, 0.4638], ["O", "2i", 0.2792, 0.7775, 0.4647], ["O", "2i", 0.2851, 0.7848, 0.0346], ["O", "2i", 0.4323, 0.5134, 0.749]], "relaxed_in": "r²SCAN", "starting_structure": "a guess, made by putting other elements into another crystal's structure, and relaxing or resizing it with learned potentials"}, "ground_state": {"method": "r²SCAN", "program": "dft", "energy_above_hull_meV_per_atom": 0, "magnetic_order": "none"}, "notes_on_the_results": {"notes": ["Every transition is moved up by 1.01 eV, which makes the least direct gap 6.00 eV, as in HSE06. The band gap in HSE06 is 5.93 eV, and without phonons nothing is absorbed between the two.", "The transition across r²SCAN's least direct gap, at Γ, is weak: its Kane energy 2|p|²/m is 0.80 eV, as a mean over polarisations. The first transition at that point whose mean Kane energy is 1 eV or more lies 0.10 eV higher.", "The polarisations' onsets lie close together: their spread, from where one reaches 1 per μm to where all do, is 0.06 eV.", "Up to 13 eV, the mean ε₂, smoothed, has peaks of 5.4 at 7.6 eV and 4.0 at 11.8 eV.", "The onsets share the error of HSE06's gap. In our tests on crystals other than halides to which it gave 4 to 6 eV, HSE06 missed 14 measured band gaps by 0.4 eV on average, nearly always too narrow, and 28 edges of absorption by as much, either way."]}, "run_times": {"this_property": ["HSE06 single point with band energies (20 atoms, 24 k-points, bands at 5 k-points): 35 s on 16 vCPUs (AMD EPYC).", "r²SCAN single point with independent-particle optics, 2 runs (20 atoms, 64 k-points): 26 s (1 k-point for the optics, 73 empty bands) and 6.0 min (94 empty bands) on 16 vCPUs (AMD EPYC).", "Together these used 1.9 vCPU-hours."]}}